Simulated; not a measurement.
{"formula": "CuGaSeS", "space_group": "I2_12_12_1", "property": "point defect", "of": {"defect": "S on Se's site"}, "method": {"name": "HSE06 supercell at one k-point, with the atoms held where r²SCAN left them after a search in PBEsol, and corrected for its size", "program": "VASP 6.6.1, with our DFT code for the band gap and the permittivities, and pydefect 0.10.1 for the correction", "known_error": "This sort of defect wasn't checked systematically, but donors' levels deeper than 0.1 eV were 0.3 eV from measured ones on average, and anion vacancies' 0.5 eV."}, "notes": ["Charges from +2 to −2 were calculated, in a supercell of 48 atoms whose images lie 10.2 Å apart. There, at one mean-value k-point, away from Γ, VASP relaxed 17 defect structures with PBEsol, and then, with r²SCAN, the best at each charge that the defect held. A relaxation stops, often at its first step in the second functional, once it is predicted to gain under 4 meV more in the first or 8 meV in the second, and that gain is counted. One that runs out of steps may have up to 50 meV left. The size correction (after Kumagai and Oba) uses a static permittivity of 10.4 to 11.2 by axis.", "VASP then ran HSE06 on one of the defect's structures and on the perfect cell, with the atoms held. Those are the states that were stable in r²SCAN or might become so, and the hybrid hasn't tested any other charge. The valence-band top is the perfect cell's highest level, moved by r²SCAN's step from its k-point to the true top, and the gap of 1.7 eV is HSE06's by our DFT code.", "An electron that might trap itself beside it wasn't sought. Only the nearest neighbours are listed, so longer bonds may be left out.", "The remaining notes are on the crystal's structure and ground state.", "r²SCAN puts Cu's and Ag's filled d levels too high, so such a compound's gap is typically 0.6 to 1.1 eV too narrow, and can close."], "structure": {"cell": {"a": 5.437, "b": 5.477, "c": 10.821}, "sites": [["Cu", "4c", 0, 0.25, 0.1101], ["Ga", "4c", 0, 0.25, 0.6216], ["Se", "4a", 0.7593, 0, 0.25], ["S", "4b", 0.25, 0.9949, 0]], "relaxed_in": "r²SCAN", "starting_structure": "a calculated one from the Materials Project"}, "values": {"host_band_gap_eV": 1.74, "stable_charges": [0], "transition_levels": []}, "ground_state": {"method": "r²SCAN", "program": "our DFT code", "energy_above_hull_meV_per_atom": 8, "magnetic_order": "none"}, "notes_on_the_results": {"notes": ["The defect is neutral at every Fermi level, with no level found in the gap. No positive state was found to be stable in the gap. No negative state was found to be stable in the gap.", "Counting from the valence-band top, the study from r²SCAN's energies, in the same gap, has no level in the gap.", "At a charge of 0, it has 2 Cu at 2.30 Å and 2 Ga at 2.31 Å, where Se had 2 Ga at 2.41 Å and 2 Cu at 2.42 Å."]}, "run_times": {"this_property": ["Our DFT code, r²SCAN single point (8 atoms, 72 k-points): 7 s on 4 vCPUs (Intel Xeon 6975P-C).", "Our DFT code, HSE06 single point with band energies (8 atoms, 5×5×5 k-mesh, bands at 1 k-point): 80 s on 16 vCPUs (AMD EPYC).", "Our DFT code, r²SCAN single point with band energies (8 atoms, 128 k-points, bands at 4 k-points): 19 s on 4 vCPUs (AMD EPYC).", "Our DFT code, r²SCAN DFPT Γ-point phonons, permittivity and Born charges with their ground state (8 atoms, 128 k-points, 10×10×10 k-mesh for the density and further k-points of its own for the field's response): 81 s on 16 vCPUs (AMD EPYC).", "pydefect, finite-size charge corrections, 14 runs: 2 to 3 s each on 4 vCPUs, summing to 39 s.", "Its runs, timed or not, include those on the perfect crystal, and the semilocal search for the defect's structures."]}}